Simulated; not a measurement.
{"formula": "Mo3S4", "space_group": "R-3", "property": "band gap", "method": {"name": "HSE06, without phonons or spin–orbit coupling", "program": "dft", "known_error": "In our tests HSE06 closed several narrow gaps, of up to 0.3 eV, and an optical one of 0.75 eV. A zero can also be false where the real crystal has a lower symmetry."}, "notes": ["The calculation keeps the crystal's symmetry, so it could miss a gap that needs orbitals or charges to order, or atoms to pair."], "caution": "The crystal's structure or ground state is in some doubt; see the notes after the results.", "structure": {"cell": {"a": 9.243, "c": 10.956}, "sites": [["Mo", "18f", 0.0137, 0.1743, 0.3897], ["S", "6c", 0, 0, 0.2206], ["S", "18f", 0.019, 0.3785, 0.2476]], "relaxed_in": "r²SCAN", "starting_structure": "a measured one from the Crystallography Open Database"}, "values": {"band_gap_eV": 0.0}, "measured": ["Measured: band gap 0 eV (Mo6PbS8 type, a metal, no gap)."], "ground_state": {"method": "r²SCAN", "program": "dft", "energy_above_hull_meV_per_atom": 51, "band_gap_eV": 0.0, "magnetic_order": "none"}, "notes_on_the_results": {"notes": ["The remaining notes are on the crystal's structure and ground state.", "Only estimates put some other structures of this formula higher, so one may still be lower. They rest on stored DFT results in the DFT code's r²SCAN+rVV10, shifted by a fit to the scale of the DFT code's r²SCAN. Only the shift depends on structures that a learned potential relaxed."]}, "run_times": {"this_property": ["HSE06 single point with band energies (14 atoms, 54 k-points, bands at 5 k-points): 99 s on 16 vCPUs (AMD EPYC).", "HSE06 single point (14 atoms, 54 k-points): 49 s on 16 vCPUs (Intel Xeon).", "Together these used 39 vCPU-minutes."]}}